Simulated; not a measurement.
{"step": "HCOOH* → HCO* + OH*", "face": "Mo(110)", "about": "Part of a network of reactions for the thermal atomic layer deposition of Mo on itself. The slab was cut from the crystal at rev-vdW-DF2's lattice (a = 3.149 Å), and is 6.7 Å thick, with its lowest 50% of atoms held. In rev-vdW-DF2's tests of this slab with Cl, CO and an adatom, a finer k-mesh than the energies' moved an energy of adsorption by up to 0.03 eV (1.5%), a wider cell (where the site was the same) by 0.02 eV (0.8%), and more held layers by 0.02 eV (0.9%), where the percentages are of those energies' mean size. ", "method": "Plane-wave PAW DFT in our DFT code. rev-vdW-DF2 made the structures and vibrations, from starts that learned potentials proposed, and r²SCAN+rVV10, optB88-vdW and RPBE are single points on those structures. optB88-vdW is close kin to rev-vdW-DF2, so their agreement shows little, and RPBE has no dispersion, so it binds large fragments too weakly. A star marks what is adsorbed. Each fragment is alone in its cell on a clean face, where a film that grows is crowded and rough. Energies are electronic, with no zero-point energy unless they say so. The slab is Mo64, with its lowest 32 atoms held, in a cell of 1.12 nm² by 22.5 Å, with a dipole correction. Its k-mesh is 2×2 shifted for structures and 3×3 for energies, which are extrapolated from a Gaussian smearing of 0.2 eV. Each energy had a search for lower electronic states. rev-vdW-DF2's also tested for a magnet, and the other methods have spin only where it found one. Wavenumbers are with the slab held still, so by the reduced mass the stretch of a bond to one of its atoms is too low, by up to about half where that atom is much the lighter. Reactants and products are each at their lowest found, and apart, from runs that aren't among those timed here. Free molecules and solids were relaxed in rev-vdW-DF2 too, in cells and meshes of their own, and each method has one cutoff for them and the slab. Atoms count as bonded within 1.22 times the sum of their covalent radii plus 0.1 Å, and hollows of different stacking aren't told apart.", "search": "The learned potential PET-MAD began 18 scans and 40 guesses with the bonds half made, and refined the lowest, which it also tried at 24 other places. Another learned potential climbed from 32 copies of the lowest tops. DFT tried 3 of the lowest paths, and a lower one may exist. Moves between sites and conformers are taken to be faster than the step. One calculator jumped between all these structures, which is the likely cause of any warning on its trajectory's energy.", "known_errors": ["Against 15 barriers of small molecules on Ru, Rh, Ir and NiAl, derived from measurements (three are those of functionals that match molecular beams, one of them RPBE), the mean absolute error was 0.41 eV (46% of the mean size) in rev-vdW-DF2, 0.50 (55%) in r²SCAN+rVV10, 0.35 (39%) in optB88-vdW and 0.16 (18%) in RPBE. On average rev-vdW-DF2 put the 7 from the gas 0.56 eV (77%) too low, the 5 splittings on the surface 0.29 eV (31%) too low and the 3 recombinations 0.28 eV (22%) too high. In rev-vdW-DF2, 29 differences between them of over 0.2 eV (0.87 on average) were 58% off, and 86% had the right sign. So rev-vdW-DF2 missed our pass mark (0.2 eV and 25%, with differences under 50% off and 85% right in sign). RPBE met it. Trends between faces are barely tested. No measured case had a halogen, a precursor or a large ligand, or was on Mo or a silicide.", "A random 162 steps were searched again on PET-MAD alone, about three times as hard and from another seed. In rev-vdW-DF2 its top was over 0.1 eV lower (about 14% of a typical barrier) in 24, and that much higher in 11. Only 10 of the lower ones were converged saddles that lead to the products, and those were at most 0.5 eV lower.", "As a test of the program alone, VASP made r²SCAN+rVV10 single points on the same structures for 1099 steps of smaller fragments without spin. Its barriers differed from our DFT code's by a mean 0.004 eV (0.6% of their mean size), and by at most 0.03."], "outcome": "The top is a saddle that was converged on DFT's forces, with a negative curvature along its mode. DFT relaxations from its two sides gave the structures before and after it. Those could stop at 0.05 eV/Å, so either may be a shelf and no true minimum.", "top_above_the_reactants_eV": {"rev-vdW-DF2": 0.25, "r²SCAN+rVV10": 0.28, "optB88-vdW": 0.22, "RPBE": 0.21, "range": "0.07 eV, 29% of their mean size (0.06 eV without RPBE)"}, "top_above_the_free_molecule_eV": {"rev-vdW-DF2": -1.44, "r²SCAN+rVV10": -1.65, "optB88-vdW": -1.5, "RPBE": -0.46, "range": "1.19 eV, 94% of their mean size (0.21 eV without RPBE)", "signs": "agree"}, "reaction_energy_eV": {"rev-vdW-DF2": -1.5, "r²SCAN+rVV10": -1.63, "optB88-vdW": -1.49, "RPBE": -1.39, "range": "0.24 eV, 16% of their mean size (0.14 eV without RPBE)", "signs": "agree"}, "rates": {"about": "By transition-state theory, at kT/h over the highest in free energy of the top and the two sides, with no tunnelling, diffusion or count of equivalent paths. Where two fragments meet, a constant is per site, and is to be multiplied by both coverages. The adsorbate's atoms vibrate harmonically on a rigid slab, with imaginary modes and those under 50 cm⁻¹ raised to that, which understates the entropy of what is loosely bound.", "°C": [200, 300, 400], "forward": {"rev-vdW-DF2_zero_point_change_to_the_top_eV": -0.07, "rev-vdW-DF2_prefactor_over_the_top_at_300_°C_per_s": "1.2e+13", "log10_rate_constant_per_s": {"rev-vdW-DF2": [11.0, 11.5, 11.7], "r²SCAN+rVV10": [10.7, 11.2, 11.5], "optB88-vdW": [11.3, 11.7, 12.0], "RPBE": [11.4, 11.8, 12.0], "range": [0.7, 0.6, 0.5], "range_without_RPBE": [0.6, 0.5, 0.5]}}, "backward": {"rev-vdW-DF2_zero_point_change_to_the_top_eV": 0.02, "rev-vdW-DF2_prefactor_over_the_top_at_300_°C_per_s": "9.8e+12", "log10_rate_constant_per_s": {"rev-vdW-DF2": [-5.8, -2.5, -0.2], "r²SCAN+rVV10": [-7.6, -4.0, -1.4], "optB88-vdW": [-5.5, -2.2, 0.0], "RPBE": [-4.2, -1.2, 0.9], "range": [3.4, 2.8, 2.3], "range_without_RPBE": [2.1, 1.8, 1.4]}}, "from_the_gas": {"about": "Of an ideal gas that is trapped at every collision, and then either leaves or takes this step, on 15 sites a nm².", "collisions_per_site_and_s_at_10_Pa": [12000.0, 11000.0, 10000.0], "log10_chance_per_collision": {"rev-vdW-DF2": [0.0, 0.0, 0.0], "r²SCAN+rVV10": [0.0, 0.0, 0.0], "optB88-vdW": [0.0, 0.0, 0.0], "RPBE": [-0.1, -0.5, -1.0], "range": [0.1, 0.5, 1.0], "range_without_RPBE": [0.0, 0.0, 0.0]}}}, "in_rev-vdW-DF2": {"apart": {"HCOOH*": "O to 2 Mo; C to 1 Mo; O to 1 Mo", "HCO*": "C to 3 Mo; O to 2 Mo", "OH*": "O to 3 Mo"}, "along_the_path": {"before": {"eV_against_the_top_on_the_structures_mesh": -0.25, "parting_C2–O4_Å": 1.47, "bonded": "O to 2 Mo; C to 1 Mo; O to 1 Mo"}, "top": {"eV_against_the_top_on_the_structures_mesh": 0.0, "parting_C2–O4_Å": 1.89, "bonded": "O to 2 Mo; C to 1 Mo; O to 1 Mo"}, "after": {"eV_against_the_top_on_the_structures_mesh": -0.7, "parting_C2–O4_Å": 3.33, "bonded": "O to 2 Mo; C to 2 Mo; O to 1 Mo"}}, "at_the_top": {"bonds_to_the_slab_Å": {"O1–Mo(s)": [2.19, 2.2], "C2–Mo(s)": [2.15], "O4–Mo(s)": [2.08]}, "own_bonds_Å": {"O1–C2": 1.35, "C2–H3": 1.1, "O4–H5": 0.98}, "bader_charge_e": -1.13, "bader_charges_e": {"O1": -1.14, "C2": 0.41, "H3": 0.07, "O4": -1.03, "H5": 0.55}, "work_function_eV": {"clean": 4.84, "with_it": 4.59}, "d_band_centre_of_the_bonded_atoms_when_clean_eV": -0.21, "largest_move_of_a_slab_atom_Å": 0.22, "wavenumbers_cm-1": "392i 135 141 223 352 393 430 469 572 759 967 1063 1203 2947 3574", "structure_Å": "O1 0.00 0.00 1.71; C2 1.23 0.56 1.84; H3 1.40 0.98 2.85; O4 2.35 -0.93 2.16; H5 1.81 -1.61 2.60; Mo(s) -0.78 1.25 0.09; Mo(s) 0.17 -1.37 0.01; Mo(s) 2.05 1.30 0.00; Mo(s) 2.94 -1.34 0.21"}}, "notes": ["No barrier was sought between the gas and its adsorbed state."], "run_times": ["a search for a fragment's poses with the learned potential PET-MAD (69 atoms): 295 s on 16 vCPUs (AMD EPYC).", "a search for a step's saddles with the learned potential PET-MAD (69 atoms): 391 s on 16 vCPUs (AMD EPYC).", "rev-vdW-DF2 search for a saddle and its ends in our DFT code, with the learned potential PET-MAD choosing the steps (69 atoms): 752 s on 16 vCPUs (AMD EPYC).", "rev-vdW-DF2 relaxation of a slab in our DFT code (64 atoms): 29 s on 16 vCPUs (AMD EPYC).", "rev-vdW-DF2 single point on a slab in our DFT code, with a search for lower electronic states, 3 runs (64 to 69 atoms): 19 to 368 s each on 16 vCPUs (AMD EPYC).", "r²SCAN+rVV10 single point on a slab in our DFT code, with a search for lower electronic states, 2 runs (64 to 69 atoms): 123 to 212 s each on 16 vCPUs (AMD EPYC).", "optB88-vdW single point on a slab in our DFT code, with a search for lower electronic states, 2 runs (64 to 69 atoms): 37 to 73 s each on 16 vCPUs (AMD EPYC).", "RPBE single point on a slab in our DFT code, with a search for lower electronic states, 2 runs (64 to 69 atoms): 32 to 58 s each on 16 vCPUs (AMD EPYC).", "searches for saddles and their ends with a learned potential, and not DFT (69 atoms): 15 s on one shared H100.", "rev-vdW-DF2 force constants of an adsorbate by finite differences in our DFT code (69 atoms): 463 s on 16 vCPUs (AMD EPYC)."]}